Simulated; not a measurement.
{"formula": "CaAu4ZnAl2", "space_group": "R-3m", "property": "relaxed structure and formation energy", "method": {"name": "r²SCAN", "program": "our DFT code", "known_error": "On alloys and other crystals with few anions or none in our tests, it missed measured formation enthalpies by 0.05 eV per atom and volumes by 1.5% on average. Its competing phases and elements may have used any of our builds. Put on one zero, their energies agreed within 0.13 meV per atom in nine of ten, but about one magnetic run in fifty ended in another state."}, "notes": ["A learned potential took the relaxation's first steps, and DFT finished it. No distortion of lower symmetry was looked for, except any that an order of spins or orbitals brings, so the crystal may be unstable against one.", "The values with spin–orbit coupling rest on a further run, with no atom moved. All the others leave it out. In our tests on six compounds, our DFT code and VASP differed by 0.01 eV per atom on average in the coupling's effect on the formation energy.", "The hull is built from a list of measured and predicted phases of these elements, in the same method. Most of those were relaxed by a learned potential and then loosely by DFT, which in a few left the potential's cell as it was.", "In our tests the cohesive energies of 22 transition metals missed by 0.4 eV per atom on average, and a compound carries its elements' errors in proportion.", "The states at the Fermi level are averaged over about 0.1 eV.", "A label such as Au1 counts that element's sites, in the structure's order.", "The formation energy is relative to fcc Ca, fcc Au, hcp Zn and fcc Al.", "Our list of phases has no other structure of this formula, so none was compared."], "values": {"formation_energy_eV_per_atom": -0.475, "energy_above_hull_meV_per_atom": 93, "cohesive_energy_eV_per_atom": 3.53, "band_gap_eV": 0.0, "states_at_fermi_level_per_eV_per_atom": 0.3, "unenhanced_sommerfeld_coefficient_mJ_per_K2_per_mol_of_atoms": 0.71, "density_g_per_cm3": 10.51, "volume_Å3_per_atom": 18.71, "magnetic_order": "none", "formation_energy_with_spin_orbit_eV_per_atom": -0.488, "band_gap_with_spin_orbit_eV": 0.0, "states_at_fermi_level_with_spin_orbit_per_eV_per_atom": 0.31, "dimensions_of_bonding": 3, "is_polar": false, "nearest_neighbours_Å": {"Au–Al": 2.62, "Au–Zn": 2.67, "Ca–Au": 3.12}, "neighbours": {"Ca": "6 Au at 3.12 Å and 6 Al at 3.54 Å", "Au1": "3 Zn at 2.68 Å, 4 Al (3 at 2.78 and 1 at 2.88 Å) and 6 Au (3 at 3.07 and 3 at 3.11 Å)", "Au2": "3 Al at 2.62 Å, 1 Zn at 2.67 Å, 3 Au at 3.11 Å and 3 Ca at 3.12 Å", "Zn": "8 Au (2 at 2.67 and 6 at 2.68 Å) [cube]", "Al": "7 Au (3 at 2.62, 3 at 2.78 and 1 at 2.88 Å), 3 Zn at 3.23 Å and 3 Ca at 3.54 Å"}, "lowest_mixture_of_other_formulas": [{"formula": "Ca2Au6Al3", "space_group": "R-3c", "share_of_atoms": 0.688, "formation_energy_eV_per_atom": -0.683, "structure_is_from": "OQMD"}, {"formula": "Au2Zn2Al", "space_group": "P2_1/m", "share_of_atoms": 0.312, "formation_energy_eV_per_atom": -0.313, "structure_is_from": "our own calculations"}], "energy_above_that_mixture_meV_per_atom": 93}, "structure": {"cell": {"a": 4.387, "c": 26.932}, "sites": [["Ca", "3a", 0, 0, 0], ["Au", "6c", 0, 0, 0.1346], ["Au", "6c", 0, 0, 0.4009], ["Zn", "3b", 0, 0, 0.5], ["Al", "6c", 0, 0, 0.2414]], "relaxed_in": "r²SCAN", "before_relaxation": {"source": "a calculated one from the Alexandria database", "space_group": "R-3m", "cell": {"a": 4.477, "c": 26.277}, "sites": [["Ca", "3a", 0, 0, 0], ["Au", "6c", 0, 0, 0.1326], ["Au", "6c", 0, 0, 0.3984], ["Zn", "3b", 0, 0, 0.5], ["Al", "6c", 0, 0, 0.243]]}}, "notes_on_the_results": {"notes": ["No lower state came from starting with parallel spins."]}, "run_times": {"relaxation_and_ground_state": ["The learned potential PET-MAD, first guess at the structure, which DFT may not use (8 atoms): 15 s on 4 vCPUs (AMD EPYC).", "Our DFT code, r²SCAN single point, 5 runs (8 atoms): from 8 s (256 k-points, light settings) to 16 s (722 k-points) on 4 vCPUs, summing to 64 s.", "Our DFT code, r²SCAN relaxation (8 atoms, 338 k-points, 6 steps): 17 s on 16 vCPUs (Intel Xeon).", "Our DFT code, r²SCAN single point with band energies (8 atoms, 392 k-points, bands at 156 k-points): 8 s on 16 vCPUs (AMD EPYC).", "Our DFT code, r²SCAN single point with density of states (8 atoms, 196 k-points, 1,568-point k-mesh for the density of states): 15 s on 4 vCPUs (AMD EPYC).", "Our DFT code, r²SCAN+SOC single point with density of states (8 atoms, 196 k-points, 1,568-point k-mesh for the density of states): 14 s on 16 vCPUs (AMD EPYC).", "Together these used 17 vCPU-minutes."]}}